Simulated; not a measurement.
{"material": "amorphous SiO₂/largely crystalline HfO₂ with an oxide layer of 75% C and 25% Lu", "family": "dipole layers between amorphous silica and largely crystalline hafnia", "design": {"dopant": "Lu", "codopant": "C", "share": 75}, "added_cations_1e14_per_cm2": {"C": 5.44, "Lu": 1.81}, "method": "Learned potentials made this structure. NEP89 quenched the two films, and PET-MAD relaxed them, and then, with every mass set to 25 u, melted the middle of the stack at 5000 K, held it at 3200 K for 4.5 ps, cooled it to 1400 K in 9 ps and then to 100 K, and relaxed it. r²SCAN at 500 eV (PAW, Γ point, dipole correction) then relaxed it for up to 12 steps, towards 0.12 eV/Å. Atoms tagged 0 stayed where the potentials put them, and those tagged 2 moved as one body. The undoped stacks' and crystalline oxides' values were calculated beforehand in the DFT code, with the same PAW files. A threshold shift is the vacuum step of a blank, which is the same stack with a layer of HfO₂, less this stack's. In trials with C alone, no chain of bonds joined the silica to the hafnia in 12 of 16 cells. The shift of such a cell is that of two separate faces with the oxide between them, and not of a bonded gate stack. About half of the carbon was free CO₂.", "check_against_measurements": "This method missed its check: for six elements, differences between mean shifts were 0.32 V off, where 0.25 was allowed and predicting no change gives 0.44. That supports a large change's direction, and not its size. The other quantities are unchecked. No measured shift was compared for C. No measured shift was compared for Lu.", "limits": "There is no silicon channel, gate metal or fixed charge, and the layer was put at the interface by hand. The potentials have no explicit long-range electrostatics. PET-MAD's energies favour large dipoles more than r²SCAN's do, so it probably exaggerates differences between layers. The slab's free faces can set its gap. The melt's height is fixed by an assumed volume for each oxide, which the added thickness mostly repeats.", "note": "This is one small glass. Its step scatters from glass to glass by 0.6 to 1.2 V, depending on the layer, so only the mean of many is a prediction. A state's shares are as the DFT code divides it among the atoms, and another division would give other shares.", "zero_of_the_shifts": "The blank only adds HfO₂ to HfO₂, which should shift nothing, yet its vacuum step lies 0.26 ± 0.05 V from that of the stack with no layer, for an unknown cause. So the zero of these shifts is unsure by about that much, and those from the blank were mostly more negative than the measured ones.", "threshold_shift_of_all_cells_V": {"mean": -0.466, "standard_error": 0.112, "cells": 119, "mean_from_the_stack_with_no_layer": -0.196}, "r2SCAN": {"vacuum_step_hafnia_less_silica_eV": -1.959, "slab_gap_eV": 4.115, "highest_filled_state_shares": {"O": 0.95, "Si": 0.0, "Hf": 0.05, "C": 0.0, "Lu": 0.0}, "lowest_empty_state_shares": {"O": 0.4, "Si": 0.0, "Hf": 0.6, "C": 0.0, "Lu": 0.0}, "threshold_shift_V": 0.434, "largest_force_left_eV_per_angstrom": 1.365, "dopants": {"C": {"effective_coordination_number": 2.64, "oxygen_bond_angstrom": 1.24, "share_of_its_oxygens_on_Si": 0.0, "share_of_its_oxygens_on_Hf": 0.5}, "Lu": {"effective_coordination_number": 5.56, "oxygen_bond_angstrom": 2.253, "share_of_its_oxygens_on_Si": 0.18, "share_of_its_oxygens_on_Hf": 0.45}}, "Si_O_Si_bridges": 47, "oxygens_on_one_Si": 2, "O_O_bonds": 0}, "structure_from_the_learned_potentials": {"cell_angstrom": [10.5, 10.5, 30.0], "elements": "O Si Si O O O Si O O O O Si O Si Si O Si Si O O O Si Si O O O O O O O O O Si O O O Si Si O O O Si O O O O Si O Si O Si O O O O Si O O Si Si O O Si Si O O Si O Si O O O Hf O O Hf O O Hf O O O Hf Hf Hf O O Hf O O Hf O O Hf O O O Hf O O O O O O Hf Hf O O O O O O O O O O O Hf Hf O O O O O O Hf Hf O O Hf O O Hf Hf Hf O O O O Hf O Hf Hf Hf C O O Lu O C O O O C O C O O O O C O O Lu C O O", "tags": "11011110011110101111101110110111100101000000001100000110011111001001000012212211222112212211122211111112211121121222122111212212221122222111122111111111111111111111111", "positions_angstrom": [[1.438, 2.512, 9.677], [1.703, 8.003, 9.364], [0.545, 3.571, 8.827], [0.388, 2.454, 12.164], [0.055, 4.669, 9.902], [8.26, 2.943, 11.988], [4.65, 2.546, 11.516], [4.433, 6.752, 5.24], [5.133, 9.379, 5.736], [8.36, 9.569, 10.468], [4.851, 5.487, 9.471], [10.095, 6.127, 10.387], [8.992, 0.411, 12.602], [8.955, 9.348, 6.877], [5.251, 10.211, 12.002], [5.259, 4.156, 5.296], [8.776, 6.484, 12.872], [8.184, 9.561, 12.097], [1.453, 8.827, 12.99], [4.972, 2.116, 9.952], [7.562, 5.492, 12.402], [8.358, 6.497, 8.13], [2.408, 9.538, 11.925], [5.65, 3.715, 12.031], [3.083, 2.979, 11.666], [4.256, 7.725, 7.678], [8.672, 6.454, 9.701], [10.05, 6.028, 11.981], [6.817, 6.023, 8.054], [5.006, 1.256, 12.429], [8.61, 8.087, 12.61], [6.644, 9.683, 12.621], [5.766, 0.812, 9.351], [9.848, 2.943, 7.853], [9.446, 10.3, 8.091], [3.957, 9.371, 12.454], [4.066, 5.213, 5.674], [1.729, 2.137, 11.258], [5.896, 3.523, 7.707], [5.955, 1.586, 5.781], [10.474, 4.151, 5.564], [6.244, 3.152, 6.161], [1.408, 8.662, 7.914], [2.59, 8.597, 5.673], [10.284, 9.016, 5.951], [8.441, 7.936, 7.451], [7.175, 4.11, 11.608], [9.635, 1.348, 10.28], [6.064, 0.06, 6.395], [7.864, 3.404, 5.974], [1.165, 8.214, 6.381], [2.559, 4.74, 5.227], [1.379, 4.453, 7.73], [7.347, 1.135, 9.224], [2.087, 0.607, 11.608], [1.242, 4.994, 6.178], [0.971, 6.608, 6.21], [2.532, 6.615, 9.261], [9.419, 1.807, 11.837], [8.719, 0.306, 9.46], [5.424, 10.12, 10.388], [7.101, 4.221, 9.981], [9.262, 3.897, 6.638], [3.867, 6.323, 8.467], [2.42, 8.971, 10.396], [5.434, 0.229, 7.894], [4.122, 8.143, 6.08], [0.348, 7.487, 10.015], [6.134, 4.733, 8.768], [9.126, 5.378, 7.28], [7.634, 10.082, 6.238], [3.843, 5.244, 7.273], [6.508, 3.506, 17.672], [5.55, 7.649, 22.957], [5.548, 10.372, 22.763], [8.94, 5.649, 16.28], [9.049, 7.649, 22.955], [7.301, 5.163, 24.718], [2.131, 4.638, 20.698], [0.446, 5.514, 16.544], [9.052, 10.372, 22.764], [0.298, 2.722, 24.768], [9.049, 3.87, 24.345], [2.17, 7.585, 20.042], [0.563, 4.499, 18.239], [3.798, 5.163, 24.718], [9.047, 2.398, 22.955], [5.241, 10.029, 20.66], [3.798, 7.971, 24.77], [7.299, 2.721, 24.773], [9.32, 9.731, 20.58], [0.205, 0.897, 21.153], [0.596, 6.61, 21.149], [9.05, 9.119, 24.347], [0.3, 7.971, 24.77], [0.3, 10.414, 24.72], [9.28, 10.45, 18.68], [3.783, 2.254, 19.132], [4.033, 3.789, 20.557], [7.327, 10.371, 20.431], [7.303, 6.044, 21.181], [3.58, 6.31, 21.072], [6.534, 3.938, 19.577], [0.298, 5.164, 24.718], [2.05, 3.869, 24.344], [9.194, 5.925, 20.418], [10.222, 1.385, 15.657], [2.704, 8.186, 18.118], [7.299, 10.412, 24.72], [3.399, 9.097, 20.668], [0.031, 2.67, 17.385], [9.051, 5.123, 22.76], [3.813, 1.12, 21.092], [2.05, 10.372, 22.763], [5.55, 5.123, 22.762], [5.55, 2.398, 22.958], [0.822, 9.108, 20.058], [5.55, 3.87, 24.345], [7.299, 6.534, 23.244], [3.259, 4.237, 14.848], [4.611, 3.048, 17.578], [6.268, 8.507, 18.13], [2.05, 2.397, 22.955], [1.954, 5.821, 19.051], [3.799, 2.722, 24.771], [3.799, 1.283, 23.246], [5.52, 5.296, 20.555], [7.3, 7.971, 24.772], [2.048, 5.123, 22.762], [2.05, 9.119, 24.346], [2.047, 3.277, 19.119], [8.963, 7.886, 20.124], [0.298, 6.533, 23.244], [5.55, 9.119, 24.347], [0.298, 1.283, 23.245], [2.049, 7.649, 22.954], [3.799, 10.413, 24.721], [9.167, 5.364, 18.454], [5.645, 6.443, 18.769], [1.979, 0.148, 20.63], [2.266, 0.784, 18.744], [7.298, 1.283, 23.246], [3.799, 6.534, 23.244], [7.25, 0.004, 18.215], [2.616, 5.042, 14.342], [1.327, 9.119, 16.61], [9.584, 9.002, 15.217], [0.796, 7.789, 14.649], [8.67, 7.644, 16.728], [5.891, 7.682, 19.002], [2.549, 7.416, 16.012], [6.439, 7.267, 14.638], [5.006, 8.941, 15.351], [9.99, 2.53, 16.144], [7.153, 4.856, 16.45], [8.712, 8.774, 16.103], [1.959, 5.848, 13.807], [5.719, 8.055, 20.235], [5.281, 0.579, 18.979], [9.361, 3.474, 15.635], [5.723, 8.106, 15.0], [7.399, 1.788, 17.506], [9.345, 6.336, 14.378], [0.494, 0.427, 17.508], [2.237, 8.21, 16.932], [7.878, 9.702, 16.418], [0.089, 4.317, 20.307]]}, "structure_after_r2SCAN": {"cell_angstrom": [10.5, 10.5, 30.0], "elements": "O Si Si O O O Si O O O O Si O Si Si O Si Si O O O Si Si O O O O O O O O O Si O O O Si Si O O O Si O O O O Si O Si O Si O O O O Si O O Si Si O O Si Si O O Si O Si O O O Hf O O Hf O O Hf O O O Hf Hf Hf O O Hf O O Hf O O Hf O O O Hf O O O O O O Hf Hf O O O O O O O O O O O Hf Hf O O O O O O Hf Hf O O Hf O O Hf Hf Hf O O O O Hf O Hf Hf Hf C O O Lu O C O O O C O C O O O O C O O Lu C O O", "tags": "11011110011110101111101110110111100101000000001100000110011111001001000012212211222112212211122211111112211121121222122111212212221122222111122111111111111111111111111", "positions_angstrom": [[1.425, 2.498, 9.672], [1.703, 8.006, 9.364], [0.545, 3.571, 8.827], [0.354, 2.485, 12.156], [0.068, 4.669, 9.908], [8.223, 2.972, 11.994], [4.609, 2.577, 11.5], [4.433, 6.752, 5.24], [5.133, 9.379, 5.736], [8.308, 9.615, 10.437], [4.851, 5.486, 9.468], [10.091, 6.126, 10.368], [8.952, 0.445, 12.584], [8.955, 9.348, 6.877], [5.2, 10.248, 12.0], [5.259, 4.156, 5.296], [8.721, 6.548, 12.79], [8.123, 9.619, 12.059], [1.418, 8.803, 13.005], [4.939, 2.142, 9.94], [7.514, 5.533, 12.373], [8.358, 6.497, 8.13], [2.361, 9.539, 11.944], [5.613, 3.742, 12.015], [3.039, 2.99, 11.662], [4.256, 7.725, 7.678], [8.662, 6.448, 9.7], [10.01, 6.046, 11.962], [6.817, 6.023, 8.054], [4.95, 1.292, 12.422], [8.536, 8.137, 12.541], [6.6, 9.75, 12.618], [5.738, 0.839, 9.344], [9.848, 2.943, 7.853], [9.446, 10.3, 8.091], [3.913, 9.413, 12.476], [4.066, 5.213, 5.674], [1.694, 2.136, 11.259], [5.896, 3.523, 7.707], [5.955, 1.586, 5.781], [10.474, 4.151, 5.564], [6.244, 3.152, 6.161], [1.408, 8.662, 7.914], [2.59, 8.597, 5.673], [10.284, 9.016, 5.951], [8.441, 7.936, 7.451], [7.139, 4.134, 11.599], [9.598, 1.386, 10.27], [6.064, 0.06, 6.395], [7.864, 3.404, 5.974], [1.165, 8.214, 6.381], [2.559, 4.74, 5.227], [1.379, 4.453, 7.73], [7.32, 1.172, 9.208], [2.017, 0.605, 11.635], [1.242, 4.994, 6.178], [0.971, 6.608, 6.21], [2.537, 6.623, 9.266], [9.383, 1.843, 11.827], [8.695, 0.344, 9.435], [5.382, 10.16, 10.39], [7.097, 4.216, 9.975], [9.262, 3.897, 6.638], [3.867, 6.323, 8.467], [2.39, 8.978, 10.414], [5.434, 0.229, 7.894], [4.122, 8.143, 6.08], [0.338, 7.481, 9.988], [6.134, 4.733, 8.768], [9.126, 5.378, 7.28], [7.634, 10.082, 6.238], [3.843, 5.244, 7.273], [6.375, 3.656, 17.287], [5.612, 7.725, 22.737], [5.61, 10.448, 22.543], [8.822, 5.796, 16.149], [9.111, 7.725, 22.735], [7.363, 5.239, 24.498], [2.144, 4.802, 20.46], [0.411, 5.879, 16.341], [9.114, 10.448, 22.544], [0.36, 2.798, 24.548], [9.111, 3.946, 24.125], [2.248, 7.74, 19.817], [0.609, 4.705, 17.972], [3.86, 5.239, 24.498], [9.109, 2.474, 22.735], [5.325, 10.225, 20.369], [3.86, 8.047, 24.55], [7.361, 2.797, 24.553], [9.39, 9.908, 20.35], [0.276, 1.025, 20.937], [0.674, 6.722, 20.928], [9.112, 9.195, 24.127], [0.362, 8.047, 24.55], [0.362, 10.49, 24.5], [9.34, 10.642, 18.448], [3.794, 2.46, 18.88], [4.056, 3.955, 20.324], [7.416, 10.633, 20.253], [7.376, 6.079, 20.951], [3.624, 6.45, 20.846], [6.445, 4.178, 19.163], [0.36, 5.24, 24.498], [2.112, 3.945, 24.125], [9.244, 6.086, 20.192], [10.131, 1.576, 15.435], [2.875, 8.367, 17.94], [7.361, 10.488, 24.5], [3.507, 9.252, 20.374], [0.209, 2.828, 17.11], [9.113, 5.199, 22.541], [3.858, 1.247, 20.88], [2.112, 10.448, 22.543], [5.612, 5.199, 22.542], [5.612, 2.474, 22.738], [0.883, 9.238, 19.844], [5.612, 3.946, 24.125], [7.361, 6.61, 23.024], [2.311, 3.768, 14.802], [4.482, 3.191, 17.225], [6.005, 9.025, 18.328], [2.112, 2.473, 22.735], [1.975, 6.014, 18.797], [3.861, 2.798, 24.551], [3.861, 1.359, 23.026], [5.55, 5.456, 20.322], [7.362, 8.047, 24.552], [2.11, 5.199, 22.542], [2.111, 9.195, 24.126], [2.059, 3.482, 18.879], [9.005, 8.055, 19.92], [0.36, 6.609, 23.024], [5.612, 9.195, 24.127], [0.36, 1.359, 23.025], [2.111, 7.725, 22.734], [3.861, 10.489, 24.501], [9.181, 5.523, 18.232], [5.694, 6.783, 18.618], [2.05, 0.287, 20.385], [2.293, 0.962, 18.516], [7.36, 1.359, 23.026], [3.861, 6.61, 23.024], [7.301, 0.345, 18.042], [2.035, 4.746, 14.278], [1.498, 9.236, 16.411], [9.635, 9.073, 15.451], [0.787, 7.743, 14.693], [8.278, 7.743, 16.62], [5.885, 7.962, 19.058], [2.721, 7.505, 15.87], [5.627, 7.782, 14.944], [4.79, 9.854, 15.605], [10.026, 2.721, 15.95], [7.025, 5.05, 16.13], [8.566, 8.881, 16.11], [1.762, 5.728, 13.733], [5.872, 8.147, 20.333], [5.402, 1.009, 18.82], [9.374, 3.702, 15.533], [5.205, 8.814, 15.271], [7.503, 2.068, 17.237], [9.262, 6.49, 14.307], [0.538, 0.545, 17.199], [2.412, 8.344, 16.751], [7.758, 9.87, 16.305], [0.118, 4.486, 20.027]]}, "run_times": ["melt and quench of 2 cells with the learned potential PET-MAD, 64 runs (167 atoms): 2,391 to 5,762 s each on 4 vCPUs (AMD EPYC, Intel Xeon).", "r²SCAN relaxation, 122 runs (167 atoms): 195 to 1,183 s each on 16 vCPUs (AMD EPYC, Intel Xeon).", "HSE06 single point, 4 runs (167 atoms): 502 to 599 s each on 16 vCPUs (AMD EPYC).", "r²SCAN relaxation (167 atoms): 534 s on 16 vCPUs (AMD EPYC)."]}